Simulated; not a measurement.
{"formula": "(NH4)2VOF4·H2O", "space_group": "P2_1/c", "property": "relaxed structure and formation energy", "method": {"name": "r²SCAN+U+rVV10 (U = 1 eV on V)", "program": "dft", "known_error": "On molecular and organic crystals with hydrogen in our tests, none with a Hubbard U, it put 14 formation energies 0.1 eV per atom below their measured enthalpies, and made volumes 5% too small, on average. Its competing phases and elements may have used any of our builds. Put on one zero, their energies agreed within 0.13 meV per atom in nine of ten, but about one magnetic run in fifty ended in another state."}, "notes": ["The hull is built from a list of measured and predicted phases of these elements, in the same method. Most of those were relaxed by a learned potential and then loosely by DFT, which in a few left the potential's cell as it was.", "The energies of the metals with a U, and of O₂, F₂ and Cl₂, each have a shift that is fitted to measured formation enthalpies.", "In our tests on fluorides of Cr and Co, the method favoured the metal's higher valence by about 0.2 eV per metal atom, which bears on the energy above the hull.", "The formation energy leaves out zero-point energy, which matters with so much hydrogen, and in our tests those of compounds rich in N–H bonds lay 0.06 to 0.19 eV per atom below their measured enthalpies.", "A label such as N1 counts that element's sites, in the structure's order.", "In our tests on six oxides and oxyhalides of Ti or V with one d electron, the gap in r²SCAN with a U was 0.1 to 0.7 eV too narrow in three, but about 0.8 too wide in the three whose measured gaps are only 0.1 to 0.2 eV.", "r²SCAN+U+rVV10 can choose the wrong magnetic order, or give one to a crystal that really has none.", "A U can give moments to a compound with one d electron that really has none, as it does the metal SrVO₃, and VO₂, whose ions really pair."], "caution": "Some of these results are doubtful; see the notes after them.", "structure": {"cell": {"a": 7.068, "b": 9.676, "c": 9.449, "beta": 98.57}, "sites": [["N", "4e", 0.1339, 0.1781, 0.0479], ["N", "4e", 0.2777, 0.6113, 0.8613], ["H", "4e", -0.0032, 0.6577, 0.4223], ["H", "4e", 0.1288, 0.148, 0.9425], ["H", "4e", 0.1394, 0.6006, 0.8083], ["H", "4e", 0.166, 0.2181, 0.5567], ["H", "4e", 0.2428, 0.1279, 0.1118], ["H", "4e", 0.3071, 0.5362, 0.9389], ["H", "4e", 0.289, 0.7073, 0.9073], ["H", "4e", 0.3738, 0.6038, 0.7907], ["H", "4e", 0.4546, 0.2307, 0.8272], ["H", "4e", 0.4394, 0.6233, 0.5602], ["V", "4e", 0.2772, 0.5393, 0.2373], ["O", "4e", 0.158, 0.6601, 0.1488], ["O", "4e", 0.4562, 0.1343, 0.8597], ["F", "4e", 0.0837, 0.0924, 0.7666], ["F", "4e", 0.2588, 0.6035, 0.4309], ["F", "4e", 0.3282, 0.0749, 0.5803], ["F", "4e", 0.4668, 0.1169, 0.2437]], "relaxed_in": "r²SCAN+U+rVV10 (U = 1 eV on V)", "before_relaxation": {"source": "a calculated one from the Materials Project", "space_group": "P2_1/c", "cell": {"a": 7.08, "b": 9.808, "c": 10.314, "beta": 101.64}, "sites": [["N", "4e", 0.1305, 0.1709, 0.0456], ["N", "4e", 0.2802, 0.5939, 0.8842], ["H", "4e", 0.0011, 0.6497, 0.4303], ["H", "4e", 0.1235, 0.1418, 0.9476], ["H", "4e", 0.1506, 0.581, 0.815], ["H", "4e", 0.162, 0.2255, 0.5563], ["H", "4e", 0.2418, 0.1212, 0.1086], ["H", "4e", 0.2795, 0.5333, 0.9672], ["H", "4e", 0.2935, 0.6959, 0.9105], ["H", "4e", 0.3945, 0.5645, 0.8428], ["H", "4e", 0.4467, 0.2248, 0.8183], ["H", "4e", 0.4526, 0.6278, 0.5638], ["V", "4e", 0.2701, 0.546, 0.2502], ["O", "4e", 0.1526, 0.6694, 0.161], ["O", "4e", 0.4345, 0.1365, 0.8622], ["F", "4e", 0.0557, 0.0644, 0.7863], ["F", "4e", 0.2763, 0.6225, 0.43], ["F", "4e", 0.296, 0.0742, 0.6002], ["F", "4e", 0.4631, 0.1128, 0.2425]]}}, "values": {"formation_energy_eV_per_atom": -1.402, "energy_above_hull_meV_per_atom": 8, "band_gap_eV": 2.63, "gap_is_direct": true, "least_direct_gap_eV": 2.63, "density_g_per_cm3": 2.05, "volume_Å3_per_atom": 8.41, "magnetic_order": "ferromagnetic", "kind_of_order_is_decided_in_this_method": false, "net_moment_μB_per_formula_unit": 1.0, "dimensions_of_bonding": 0, "is_polar": false, "nearest_neighbours_Å": {"H–O": 0.98, "N–H": 1.02, "V–O": 1.6, "H–F": 1.63}, "neighbours": {"N1 and N2": "4 H at 1.02 to 1.04 Å", "H1, H4, H5 and H7": "1 N at 1.02 to 1.03 Å, facing 1 F at 1.79 to 1.91 Å (N–H···F 153 to 161°)", "H2, H3 and H6": "1 N at 1.03 to 1.04 Å, facing 1 F at 1.63 to 1.73 Å (N–H···F 171 to 176°)", "H8": "1 N at 1.02 Å, facing 1 O at 2.01 Å (N–H···O 167°)", "H9 and H10": "1 O at 0.98 Å, facing 1 F at 1.64 to 1.68 Å (O–H···F 169 to 178°)", "V": "2 O at 1.60 and 2.31 Å and 4 F at 1.92 to 1.95 Å [VO₂F₄ octahedron, uneven bonds, angles 78 to 103°]", "O1": "1 V at 1.60 Å", "O2": "2 H at 0.98 Å (108° apart) and 1 V at 2.31 Å", "F1, F2, F3 and F4": "1 H at 1.63 to 1.70 Å (bonded to another atom) and 1 V at 1.92 to 1.95 Å"}, "lowest_mixture_of_other_formulas": [{"formula": "(NH4)2VF5", "space_group": "Pnma", "share_of_atoms": 0.655, "formation_energy_eV_per_atom": -1.549}, {"formula": "H2O", "space_group": "R-3", "share_of_atoms": 0.21, "formation_energy_eV_per_atom": -1.085, "structure_is_from": "the Materials Project"}, {"formula": "V(OH)3", "space_group": "R-3", "share_of_atoms": 0.082, "formation_energy_eV_per_atom": -1.631, "structure_is_by_analogy": true}, {"formula": "NH4F", "space_group": "P-43m", "share_of_atoms": 0.035, "formation_energy_eV_per_atom": -0.957, "structure_is_from": "our own calculations"}, {"formula": "N2", "share_of_atoms": 0.018}], "energy_above_that_mixture_meV_per_atom": 8}, "notes_on_the_results": {"notes": ["DFT reaches this structure both by itself and after a learned potential has taken the relaxation's first steps. No distortion of lower symmetry was looked for, except any that an order of spins or orbitals brings, so the crystal may be unstable against one.", "The lowest orders that were compared lie within 1 meV per magnetic atom of each other, so in this method the crystal would order only below about 10 K, if at all, unless other pairs of spins couple more strongly.", "The strongest bonds, judged by their lengths, form separate VO₂H₂F₄ and NH₄ groups, and the shortest contact between those is H–F at 1.63 Å. Between atoms other than H it is O–F at 2.62 Å.", "The formation energy is relative to N₂ molecules, H₂ molecules, V's fitted energy, O₂'s fitted energy and F₂'s fitted energy.", "The NH₄F in the mixture lies 11 meV per atom below a measured form, which is in space group P6_3mc (COD 2107259).", "Another structure of this formula, one from the Materials Project in space group P2_1/c too, lies 1 meV per atom above the crystal, which counts as a tie, and its volume is about 2% larger.", "The magnetic order is undecided, since the lowest states are too close to rank with confidence.", "Occupations of the d shells' natural orbitals, out of 1 for each spin, with U = 1 eV on V: V, majority 0.99, 0.37, 0.29 × 2, 0.20 and minority 0.31, 0.23, 0.22, 0.19, 0.08.", "The electrons with a U may settle in several states, and this is the lowest that a search found in this cell.", "The band gap is direct, at the zone-boundary point k = (0, 0.5, 0). Both edges of the gap belong to the majority spin. The conduction bands are as low at a point near k = (0.47, 0, 0.2), to within 0.01 eV. Here k is in the reciprocal axes of the conventional cell."]}, "run_times": {"relaxation_and_ground_state": ["The learned potential PET-OMat, first guess at the structure, which DFT may not use (76 atoms): 16 s on 4 vCPUs (Intel Xeon).", "r²SCAN+U+rVV10 single point, 29 runs: from 9 s (76 atoms, 20 k-points, light settings) to 58 s (76 atoms, 24 k-points, spin-polarised, light settings) on 16 vCPUs, summing to 12 min.", "r²SCAN+U+rVV10 search for the lowest filling of the orbitals, 3 runs (76 atoms, 4 k-points, spin-polarised, light settings): 19 to 26 s each on 16 vCPUs (AMD EPYC), summing to 67 s.", "r²SCAN+U+rVV10 relaxation, 9 runs (76 atoms, spin-polarised): from 22 s (12 k-points, 2 steps) to 2.2 min (16 k-points, 14 steps) on 16 vCPUs (AMD EPYC), summing to 8.6 min.", "r²SCAN+U+rVV10 single point with band energies, 2 runs (76 atoms, 60 k-points, spin-polarised): 49 s (bands at 42 k-points) and 71 s (bands at 69 k-points) on 16 vCPUs (AMD EPYC).", "Together these used 6.3 vCPU-hours."]}}